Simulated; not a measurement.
{"formula": "Mg3AsN", "space_group": "P4/mbm", "property": "elastic stiffness", "method": {"name": "r²SCAN, from the stresses under strains of about 1% with the atoms relaxed, at 0 K", "program": "dft", "known_error": "In our tests of r²SCAN on semiconductors and insulators without moments, the bulk modulus was typically 6% from the measured one (167 crystals), and the shear modulus 4%, mostly too high (57)."}, "notes": ["The constants are the independent ones, in Voigt's notation, with x along a and y in the plane of a and b.", "The first three moduli are a polycrystal's, as Hill's means of Reuss's and Voigt's bounds, and they give the sound speeds and the Debye temperature. The hydrostatic bulk modulus is a single crystal's, in the limit of zero pressure. The minimum conductivity is Cahill's estimate of what vibrations alone would carry in the same solid fully disordered, at high temperature, and isn't the crystal's.", "An elastically stable crystal can still have unstable vibrations.", "The remaining notes are on the crystal's structure and ground state.", "The gap in r²SCAN is typically 20 to 30% too narrow, by our tests."], "structure": {"cell": {"a": 5.942, "c": 4.213}, "sites": [["Mg", "2a", 0, 0, 0], ["Mg", "4h", 0.2289, 0.7289, 0.5], ["As", "2d", 0, 0.5, 0], ["N", "2b", 0, 0, 0.5]], "relaxed_in": "r²SCAN", "starting_structure": "a calculated one from the Open Quantum Materials Database"}, "values": {"bulk_modulus_GPa": 94.0, "shear_modulus_GPa": 78.1, "young_modulus_GPa": 184, "poisson_ratio": 0.17, "elastically_stable": true, "elastic_constants_GPa": {"C11": 203, "C12": 32.2, "C13": 50.0, "C33": 177, "C44": 86.8, "C66": 70.1}, "density_g_per_cm3": 3.61, "hydrostatic_bulk_modulus_GPa": 94.0, "bulk_modulus_bounds_GPa": [94.0, 94.0], "shear_modulus_bounds_GPa": [77.5, 78.7], "universal_anisotropy_index": 0.08, "bulk_over_shear_modulus": 1.2, "young_moduli_along_x_y_z_GPa": [187, 187, 155], "linear_compressibilities_along_x_y_z_per_TPa": [3.47, 3.47, 3.7], "longitudinal_sound_speed_km_per_s": 7.41, "transverse_sound_speed_km_per_s": 4.65, "mean_sound_speed_km_per_s": 5.12, "debye_temperature_K": 620, "minimum_lattice_thermal_conductivity_W_per_m_K": 1.5}, "ground_state": {"method": "r²SCAN", "program": "dft", "energy_above_hull_meV_per_atom": 0, "magnetic_order": "none"}, "run_times": {"this_property": ["r²SCAN relaxation in a fixed cell for the elastic constants, 4 runs (10 atoms, 175 k-points): from 8 s to 9 s (both of those: 4 steps) on 16 vCPUs (AMD EPYC), summing to 35 s.", "r²SCAN relaxation in a fixed cell for the elastic constants (10 atoms, 175 k-points, 1 step): 9 s on 4 vCPUs (AMD EPYC).", "Together these used 9.9 vCPU-minutes."]}}